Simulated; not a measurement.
{"formula": "Ni2Pt3Cu", "space_group": "P4/mmm", "property": "magnetic ground state among collinear orders", "method": {"name": "r²SCAN", "program": "dft", "known_error": "On metals of V to Ni other than oxides and halides in our tests, it told rightly whether a magnet has a net moment or is an antiferromagnet in 82 of 96, made strong magnets' net moments 14% too large on average, and gave moments to 13 of 22 that have no magnetic order. Its competing phases and elements may have used any of our builds. Put on one zero, their energies agreed within 0.13 meV per atom in nine of ten, but about one magnetic run in fifty ended in another state."}, "notes": ["The moments are spins alone, and a site's is that within a sphere whose radius is about 0.4 of its atom's shortest bond.", "A label such as Pt1 counts that element's sites, in the structure's order.", "The values with spin–orbit coupling rest on a further run, with no atom moved and the spins started along c. All the others leave it out.", "Moments that are too large can reverse the polarisation's sign, as they do in iron.", "In our tests r²SCAN made most magnetic metals' net moments too large, a few by over half. A weak moment can be several times too large, and even a large one may not be real."], "caution": "Some of these results are doubtful; see the notes after them.", "structure": {"cell": {"a": 2.726, "c": 10.705}, "sites": [["Ni", "2g", 0, 0, 0.1663], ["Pt", "1c", 0.5, 0.5, 0], ["Pt", "2h", 0.5, 0.5, 0.3295], ["Cu", "1b", 0, 0, 0.5]], "relaxed_in": "r²SCAN", "starting_structure": "a calculated one from the Alexandria database"}, "values": {"magnetic_order": "ferromagnetic", "kind_of_order_is_decided_in_this_method": true, "net_moment_μB_per_formula_unit": 2.91, "magnetisation_T": 0.43, "site_moments_μB": {"Ni": 1.03, "Pt1": 0.41, "Pt2": 0.27, "Cu": 0.06}, "spin_polarisation_at_fermi_level_percent": -57, "with_spin_orbit": {"sizes_of_spin_moments_μB": {"Ni": 0.99, "Pt": {"from": 0.27, "to": 0.39}}, "net_spin_moment_μB_per_formula_unit": 2.8}, "without_it_on_the_same_k_points": {"sizes_of_spin_moments_μB": {"Ni": 1.03, "Pt": {"from": 0.29, "to": 0.4}}, "net_spin_moment_μB_per_formula_unit": 2.93}, "list_of_orders": [{"order": "parallel spins", "energy_meV_per_magnetic_atom": 0}, {"order": "spins opposed in none of the Ni–Ni pairs at 2.73 Å, none at 3.56 Å and all at 7.14 Å", "energy_meV_per_magnetic_atom": 11.8}, {"order": "spins opposed in none of the Ni–Ni pairs at 2.73 Å, all at 3.56 Å and all at 7.14 Å (no moment on Pt)", "energy_meV_per_magnetic_atom": 24}, {"order": "spins opposed in all of the Ni–Ni pairs at 2.73 Å, all at 3.56 Å and all at 7.14 Å (no moment on Pt)", "energy_meV_per_magnetic_atom": 33}]}, "ground_state": {"method": "r²SCAN", "program": "dft", "energy_above_hull_meV_per_atom": 6}, "notes_on_the_results": {"notes": ["By their coarse meshes of k-points, the list's energies can be several meV off.", "The polarisation is averaged over about 0.1 eV, and is negative since it favours the minority spin.", "This is the lowest state found from 15 collinear starts. The list's distances and energies, per Ni, are from rougher runs with fewer k-points, on the structure relaxed from parallel spins. With the two compared states relaxed and with the full k-points, the best other state lies 6.3 meV per Ni higher. The list leaves out further states, from +50 up."]}}